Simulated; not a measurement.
{"formula": "BaRhAl2", "space_group": "Cmcm", "property": "Bader charges", "method": {"name": "r²SCAN, with Bader's analysis of the density", "program": "our DFT code", "known_error": "In our tests on over 100 crystals, our DFT code's and VASP's mean charges of an element differed by 0.01 e in the median, and by about 0.3 e at most, in perchlorates, where our DFT code's match a calculation with all the electrons."}, "notes": ["A Bader charge is not an oxidation state: in a salt it's usually smaller, and in an alloy it also counts how the atoms share the space.", "Our own script averages the atoms' charges, and gives any maximum of the density on a bond between two like atoms of a non-metal or metalloid to those atoms.", "Electrons between the atoms, as in an electride, count as an atom's unless the density has a maximum there."], "values": {"mean_charges_e": {"Ba": 1.15, "Rh": -3.37, "Al": 1.11}, "mean_basin_volumes_Å3": {"Ba": 29.1, "Rh": 35.7, "Al": 15.4}}, "structure": {"cell": {"a": 4.28, "b": 12.215, "c": 7.319}, "sites": [["Ba", "4c", 0, 0.0409, 0.25], ["Rh", "4c", 0, 0.7844, 0.25], ["Al", "8f", 0, 0.3052, 0.0635]], "relaxed_in": "r²SCAN", "starting_structure": "a calculated one from the Alexandria database"}, "ground_state": {"method": "r²SCAN", "program": "our DFT code", "energy_above_hull_meV_per_atom": 61, "magnetic_order": "none"}, "run_times": {"this_property": ["Our DFT code, r²SCAN single point with Bader charges (8 atoms, 480 k-points): 16 s on 4 vCPUs (AMD EPYC)."]}}